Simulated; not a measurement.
{"film": "Ir", "face": "Ir(111)", "precursor": "Ir(acac)3", "co_reactants": ["Si2H6"], "abbreviations": {"Hacac": "acetylacetone (enol), C5H8O2", "acac": "acetylacetonate, C5H7O2"}, "about": "A calculated cycle of thermal atomic layer deposition (ALD), in growth on one face of the film itself, so it says nothing of nucleation on another material. Its values are calculated, and use a measurement only where they say so. The precursor and the process may never have been tried, and volatility wasn't calculated. * marks an adsorbed species, (g) a gas and (s) a solid. Formulas show which atoms are joined, and no multiple bonds.", "caveat": "In rev-vdW-DF2's tests of this slab with Cl, CO and an adatom, a finer k-mesh than the energies' moved an energy of adsorption by up to 0.02 eV (1.0%), a wider cell (where the site was the same) by 0.05 eV (2.3%), and more held layers by 0.06 eV (2.9%), where the percentages are of those energies' mean size.", "series": ["Thermal ALD on Ir(111) with Si2H6, in which the metal's precursor changes", "Thermal ALD on Ir(111) from Ir(acac)3, in which the co-reactant changes", "Thermal ALD from Ir(acac)3 and Si2H6, in which the film or its face changes"], "conditions": "Ir(acac)3 at 10 Pa for 2 s, then Si2H6 at 100 Pa for 10 s, each followed by 5 s in vacuum.", "method": {"slab": "The slab was cut from the crystal at rev-vdW-DF2's lattice (a = 3.859 Å), and is 11.1 Å thick, with its lowest 67% of atoms held.", "dft": "Plane-wave PAW DFT in our DFT code. Each adsorbed fragment and each step was calculated alone on a slab about 11 to 14 Å wide. Learned potentials proposed poses and paths, and rev-vdW-DF2 gave the structures and the adsorbates' harmonic vibrations. r²SCAN+rVV10, optB88-vdW and RPBE are single points on those. optB88-vdW is close kin to rev-vdW-DF2, so their agreement shows little. RPBE has no dispersion, and can leave a molecule unbound on those structures, which acts as a false barrier to its landing, so its kinetics means little for bulky precursors.", "network": "The steps were listed by rule: the loss of each ligand, the scissions of small fragments, chosen transfers of H and of ligands, and the ways to volatile products. A step outside that list may be faster. A metal complex or silane that any of our cycles doses is taken only in the pose in which it lands, even where a step makes it on the face. Some have a form that is lower by 0.2 to about 2 eV, so such a step can be far too slow. A larger ligand breaks down only by the one or two routes that a rough search with the learned potential PET-MAD found easiest, and takes H in one order. That choice matters: for one Ru precursor, adding other cycles' carbon fragments cut the growth 7 to 600 times, and the precursor's own deposition thousands of times.", "rates": "Harmonic transition-state theory, on the adsorbates' own modes less a saddle's lowest, with those under 50 cm⁻¹ raised to that, and ideal gases with their full entropy. There's no tunnelling, and equivalent paths count once. Diffusion and a molecule's landing in its adsorbed state are assumed to have no barrier. An atom joins or leaves a solid, with no barrier, as a bare adatom. On a flat face a lone one usually lies well above the solid, so the last ligand may leave more easily at a real step or island. A metal atom can also do so with one of the face's O, as at a kink, and in a further run with one halogen. Either can give etching, which may or may not be real. Where DFT's layers of a compound film's own elements, or of Al or Zn, gather into islands, atoms also pass straight between those and the solids, which can speed etching as well as growth, though a step's values are a lone adatom's. Other atoms first have to leave theirs.", "simulation": "Our own mean-field rate equations, with 15 sites a nm² and nothing fitted to measurements, ran from the clean face for up to 100 cycles. Residues can go on building up for thousands, so even a growth that isn't marked as still changing may later fall, or stop. By-products never return, one with a metal, Si or B but no C or H leaves no faster than its vapour pressure in that functional allows (where it isn't also a reactant, and the calculated solids and 100 Pa of O2 can make it up; RPBE's is often many powers of ten above the others', and can give false etching), and the face keeps its structure. In a cycle, residues stay on top and block the face, and a solid that their chemical potentials favour is only noted. The precursor was also run by itself, on the steps that all its cycles on this face share, and once more with its metal's carbides, nitrides, oxides and phosphides free to grow and one atomic layer of the film within reach. Any carbon of its own can also become graphite, with no barrier, in a third such run, and in no other. In those three its own O, and its N except on a nitride, are crowded as its other fragments are. No other solid has a surface of its own, so the model can miss the growth of an oxide that ends a real window. The cycles ended sooner only where they repeated exactly, or were very slow to integrate. Any others are marked as still changing if their deposit varied by over 5% plus 0.005 atoms a nm² in the last 30, unless they swing. A swing's mean can depend on the time steps. Si or B that nothing takes up stays adsorbed, so its dose limits itself by assumption. Bare foreign adatoms that are under 1e-20 a site name no solid, unless the face also holds islands of them, or bare carbon chains.", "crowding": "A fragment's binding weakens as in DFT's layers of it, or of one with the same two or more atoms other than H, and steeply beyond the densest, which a small cell can make too sharp for a large ligand. Any other, and NH3, is raised by the layer's spreading pressure times its van der Waals footprint, and if it's volatile by at most its binding. Any attraction in DFT's layers is left out, unless single atoms gather into islands. A gas with a calculated vapour pressure counts as volatile above 1e-4 Pa, a sharp switch that can itself start or stop the growth. Only this cycle's own layers lend their curves, so another cycle on this face may crowd the same fragment differently. A molecule that may lie on top of the layer takes almost no room, so one that evaporates slowly can pile up past a layer. A metal complex's saddle is raised as its reactants are, and any other by the mean of its two sides. There are no hydrogen bonds between unlike species, so NH3 and H2O are hindered too much. In 5678 of our rev-vdW-DF2 calculations of a fragment or a saddle in a layer of another, made after this rule was chosen, the mean rise was 0.52 eV, and 0.80 eV by this rule, whose mean error was 0.50 eV (77% of the rises' mean size). 40% of those layers were of O, CO, Cl or F, and 75% on pure metals. A full layer can jam, since a step's products need their whole size in it, which can give a false lack of growth. Growth can be very sensitive to those sizes: making one residue 7% smaller cut one cycle's a hundredfold, and giving fragments that differ only in H their own sizes, in place of one, moved some onsets by over 200 K, in several functionals alike. The model also assumes that H crowds only H, that bare metal atoms crowd only each other, that a co-reactant's own O, N, halogen, Si, B, Al or Zn species crowd only each other (but for O beside a halide or oxide precursor), and that all the rest crowd each other. In DFT's layers those groups do crowd each other. The assumption stands in for a real layer's defects and for reactions on top of it, so the groups' amounts can add up to more than a real face holds. One further run has a single group. Where a layer was calculated in two cells, and its lone fragment binds more strongly in the wider one than in the narrower, that gain is left out, as is any smaller repulsion."}, "checks_against_measurements": ["This model missed our pass mark against published processes (70% of each outcome right, and temperatures within 50 K, better than guessing their median and 75% in order). So did an earlier version, whose cases guided its changes. It ran at its own doses, on flat faces, and is fitted to no case, but wasn't built blind to any. Growth counted, self-limited or not, at any temperature that the paper tried, unless one foreign solid stayed favoured. The figures are rev-vdW-DF2's. Its new cases are too few for a pass. Of 6 processes that grew the metal, it grew it in 3, but all of those are just old cases with one more dose. In 6 that grew an oxide or a nitride, it grew no metal, but nothing else either. For 7 precursors, its temperatures of decomposition were a mean 219 K from the published ones (42% of the absolute temperature; +162 K with its sign), or 120 K (23%; +40 K) if their carbon can become graphite, against 85 K for guessing their median. Many of the published ones are only upper bounds, and one is disputed. On the old cases, which are no test of the changes, it grew the metal in 19 of the 24 that did (RPBE in 4, and rev-vdW-DF2 in 2 if every adsorbate crowds every other), and wrongly in 3 of the 11 that didn't. It was off by 78 K (16%; +58 K) in 18 lowest reported temperatures of growth, against 47 K for guessing, and by 267 K (50%; +255 K) in 8 of decomposition, or 126 K (24%; +37 K) with graphite, against 86 K. Temperatures outside 50 to 650 °C count as those ends, and without graphite 9 of the 15 precursors didn't decompose below 650 °C. Most of the processes that grew the metal burn the ligands of Ru, Rh or Ir, and none confirms the model's growth from a chloride, or of a silicide or an aluminide.", "Against the tabulated enthalpies of 26 whole reactions of 12 precursors (halides, carbonyls and RuO₄), for each molecule of precursor, the mean absolute error was 1.57 eV (47% of the mean size) in rev-vdW-DF2, 1.59 (47%) in r²SCAN+rVV10, 1.94 (57%) in optB88-vdW and 1.76 (52%) in RPBE. Every one was too far uphill in every method, so the methods' spread doesn't show this error. VASP repeated three of them in all but RPBE, and was a further 0.05 to 0.36 eV uphill (2% to 13% of the error). In rev-vdW-DF2, 93 differences between them of over 0.3 eV (5.1 on average) were 15% off, and 95% had the right sign. So rev-vdW-DF2 missed our pass mark (0.5 eV and 15%). For 3 that burn two precursors' ligands, the mean absolute error was 5.53 eV (8.9% of the mean size) in rev-vdW-DF2, 4.46 (7.1%) in r²SCAN+rVV10, 5.67 (9.1%) in optB88-vdW and 4.88 (7.8%) in RPBE. So rev-vdW-DF2 missed our pass mark (the same).", "Against 15 barriers of small molecules on Ru, Rh, Ir and NiAl, derived from measurements (three are those of functionals that match molecular beams, one of them RPBE), the mean absolute error was 0.41 eV (46% of the mean size) in rev-vdW-DF2, 0.50 (55%) in r²SCAN+rVV10, 0.35 (39%) in optB88-vdW and 0.16 (18%) in RPBE. On average rev-vdW-DF2 put the 7 from the gas 0.56 eV (77%) too low, the 5 splittings on the surface 0.29 eV (31%) too low and the 3 recombinations 0.28 eV (22%) too high. In rev-vdW-DF2, 29 differences between them of over 0.2 eV (0.87 on average) were 58% off, and 86% had the right sign. So rev-vdW-DF2 missed our pass mark (0.2 eV and 25%, with differences under 50% off and 85% right in sign). RPBE met it. Trends between faces are barely tested. No measured case had a halogen, a precursor or a large ligand, or was on Mo or a silicide.", "Against 9 binding energies of H, O and small molecules on Ru, Rh and Ir, derived from measurements, the mean absolute error was 0.33 eV (29% of the mean size) in rev-vdW-DF2, 0.49 (43%) in r²SCAN+rVV10, 0.33 (29%) in optB88-vdW and 0.29 (25%) in RPBE. In rev-vdW-DF2, all of them were too strong. RPBE's error is mostly that of NH₃ and two alkanes, which it binds too weakly or not at all. In rev-vdW-DF2, 7 differences between them of over 0.2 eV (0.61 on average) were 25% off, and 100% had the right sign. So rev-vdW-DF2 missed our pass mark (0.2 eV and 25%, with differences under 50% off and 85% right in sign). Trends between faces are barely tested. No measured case had a halogen, a precursor or a large ligand, or was on Mo or a compound."], "this_network": {"fragments": 61, "steps": {"with a saddle": 79, "with no saddle on their lowest proposed path": 4, "with an estimated top": 5, "dropped, since a fragment of theirs falls apart by itself": 4}, "layers": 13}, "how_steps_are_given": "Each functional's list is the reaction energy and the barrier (electronic, in eV), and log10 of the rate constant per second at 200, 300 and 400 °C. All are for the bare face, and count from reactants that lie apart, so crowding changes them. A rate is the constant times each reactant's coverage, and a landing's is for one site at its dose's pressure. The bonds and the prefactor are rev-vdW-DF2's, and the prefactor goes with the electronic barrier at 300 °C. The lists of fastest steps rank only scissions, chosen transfers and desorption, and not additions or most other reverse steps, which may be faster.", "cycle": {"simulation": "rev-vdW-DF2's at 400 °C", "outcome": "no growth of Ir, with solid SiC favoured", "route": "A closed route for one unit of film, which doesn't run at any useful rate. It's pieced together from the commonest steps in any of that simulation's cycles, with a preference for taking up a co-reactant and for ordinary by-products.", "net": {"reaction": "Ir(acac)3(g) + 3/2 Si2H6(g) → Ir(s) + 3 SiH3OC(CH3)(CHC(CH3)(O))(g)", "electronic energy, and free energy at 200, 300 and 400 °C with each gas at 1 bar, in eV": {"rev-vdW-DF2": [-2.0, -2.59, -2.71, -2.83], "r²SCAN+rVV10": [-2.01, -2.6, -2.72, -2.84], "optB88-vdW": [-1.88, -2.46, -2.59, -2.71], "RPBE": [-1.78, -2.36, -2.48, -2.61]}, "agreement": "The functionals agree on the sign at 300 °C, where they differ by up to 0.24 eV, or 9% of its mean size.", "by_other_methods": {"about": "Enthalpy at 298 K, partly from measurement. The gases and the solid's free atoms are in each method, in Gaussians, with rev-vdW-DF2's vibrations. The atoms condense by their elements' measured enthalpies of sublimation (CRC Handbook, 2000), and a compound forms from its elements in rev-vdW-DF2. It has no spin–orbit coupling, whose lowering of a heavy atom would put deposition further downhill. No rate or simulation uses it. Against the tabulated enthalpies of 12 reductions of gaseous halides and oxides by H₂, the mean absolute error was 0.46 eV (20% of the mean size) in ωB97M-V, 0.55 (23%) in ωB97M(2) and 0.35 (15%) in CCSD(T). So ωB97M-V missed our pass mark (0.5 eV and 15%). On the 26 reactions by which the slabs' methods were checked, the mean absolute error was 0.72 eV (21% of the mean size) in ωB97M-V, 0.85 (25%) in ωB97M(2) and 0.32 (9.4%) in CCSD(T). On the 3 that burn ligands, the mean absolute error was 1.68 eV (2.7% of the mean size) in ωB97M-V, 1.68 (2.7%) in ωB97M(2) and 0.32 (2.1%) in CCSD(T) (on the 1 that gave a value). No scored case had Rh or Ir.", "enthalpy_at_25_°C_eV": {"ωB97M-V": -2.22, "ωB97M(2)": -1.46}}}, "doses": [{"dose": "Ir(acac)3", "sum": "Ir(acac)3(g) + 9 CH* + 3 Si* → Ir(s) + 3 SiH3OC(CH3)(CHC(CH3)(O))(g) + 9 C*", "steps": [{"step": "Ir(acac)3(g) → Ir(acac)3*", "rev-vdW-DF2": [-2.22, 0.0, 3.6, 3.5, 3.5], "r²SCAN+rVV10": [-3.06, 0.0, 3.6, 3.5, 3.5], "optB88-vdW": [-2.22, 0.0, 3.6, 3.5, 3.5], "RPBE": [1.53, 1.53, -22.2, -19.4, -17.3]}, {"step": "Ir(acac)3* → Ir(CH3C(O)CC(CH3)O)(acac)2* + H*", "rev-vdW-DF2": [-0.91, 0.5, 9.5, 10.2, 10.7], "r²SCAN+rVV10": [-1.14, 0.5, 9.6, 10.3, 10.8], "optB88-vdW": [-0.9, 0.57, 8.8, 9.6, 10.2], "RPBE": [0.07, 0.55, 9.0, 9.8, 10.4], "bonds_at_the_saddle": "C–H 1.54 Å", "log10_prefactor": 14.6}, {"step": "Ir(CH3C(O)CC(CH3)O)(acac)2* → Ir(acac)2* + CH3C(O)CC(CH3)O*", "rev-vdW-DF2": [-0.49, 0.66, 6.4, 7.6, 8.5], "r²SCAN+rVV10": [-0.49, 0.75, 5.4, 6.8, 7.8], "optB88-vdW": [-0.45, 0.67, 6.3, 7.6, 8.4], "RPBE": [-1.0, 0.49, 8.2, 9.1, 9.8], "bonds_at_the_saddle": "Ir–O 3.27 Å", "log10_prefactor": 13.4}, {"step": "Ir(acac)2* → Ir(acac)* + acac*", "note": "Its top is the highest of several saddles.", "rev-vdW-DF2": [-0.17, 0.94, 5.5, 7.2, 8.4], "r²SCAN+rVV10": [-0.15, 1.04, 4.4, 6.3, 7.7], "optB88-vdW": [0.03, 0.96, 5.3, 7.0, 8.3], "RPBE": [-0.38, 0.54, 9.8, 10.7, 11.4], "bonds_at_the_saddle": "Ir–O 2.88 Å", "log10_prefactor": 15.5}, {"step": "Ir(acac)* → Ir* + acac*", "rev-vdW-DF2": [0.53, 1.24, 0.5, 2.8, 4.5], "r²SCAN+rVV10": [0.57, 1.3, -0.1, 2.3, 4.0], "optB88-vdW": [0.53, 1.15, 1.6, 3.7, 5.2], "RPBE": [0.72, 1.36, -0.7, 1.8, 3.6], "bonds_at_the_saddle": "Ir–O 2.53 Å", "log10_prefactor": 13.8}, {"step": "CH* → C* + H*", "times": "9", "rev-vdW-DF2": [0.47, 1.1, 2.6, 4.5, 5.8], "r²SCAN+rVV10": [0.37, 1.05, 3.2, 4.9, 6.2], "optB88-vdW": [0.5, 1.9, 3.9, 5.3], "RPBE": [0.54, 1.9, 3.9, 5.3], "bonds_at_the_saddle": "C–H 1.53 Å", "log10_prefactor": 14.2}, {"step": "CH3C(O)CC(CH3)O* + H* → acac*", "rev-vdW-DF2": [0.39, 0.88, 3.5, 5.1, 6.2], "r²SCAN+rVV10": [0.48, 1.0, 2.2, 4.0, 5.3], "optB88-vdW": [0.36, 0.88, 3.6, 5.1, 6.2], "RPBE": [0.46, 0.79, 4.5, 5.9, 6.9], "bonds_at_the_saddle": "C–H 1.48 Å", "log10_prefactor": 12.8}, {"step": "Si* + H* → SiH*", "times": "3", "rev-vdW-DF2": [0.0, 0.69, 5.7, 7.0, 7.8], "r²SCAN+rVV10": [-0.02, 0.72, 5.4, 6.7, 7.6], "optB88-vdW": [-0.03, 0.68, 5.8, 7.0, 7.9], "RPBE": [-0.11, 0.64, 6.3, 7.4, 8.2], "bonds_at_the_saddle": "Si–H 1.54 Å", "log10_prefactor": 13.0}, {"step": "SiH* + H* → SiH2*", "times": "3", "note": "Its lowest proposed path had no saddle. Any further barrier is the height of a pose on that path over the lowest one.", "rev-vdW-DF2": [0.92, 0.92, 3.6, 5.4, 6.7], "r²SCAN+rVV10": [1.06, 1.06, 2.0, 4.1, 5.6], "optB88-vdW": [0.84, 0.84, 4.4, 6.0, 7.2], "RPBE": [0.83, 0.84, 4.5, 6.1, 7.3], "log10_prefactor": 13.4}, {"step": "SiH2* + H* → SiH3*", "times": "3", "note": "Its lowest proposed path had no saddle. Any further barrier is the height of a pose on that path over the lowest one.", "rev-vdW-DF2": [1.07, 1.07, 2.3, 4.4, 5.9], "r²SCAN+rVV10": [1.23, 1.23, 0.6, 3.0, 4.7], "optB88-vdW": [0.97, 0.97, 3.4, 5.3, 6.7], "RPBE": [0.97, 0.97, 3.4, 5.3, 6.7], "log10_prefactor": 13.8}, {"step": "acac* + SiH3* → SiH3OC(CH3)(CHC(CH3)(O))*", "times": "3", "note": "Its top isn't a converged saddle, but is held where a learned potential's was. In DFT further bonds parted beyond its top.", "rev-vdW-DF2": [0.54, -0.2, 2.1, 3.7], "r²SCAN+rVV10": [0.57, 1.42, -2.9, -0.1, 1.9], "optB88-vdW": [0.45, 1.01, 1.5, 3.6, 4.9], "RPBE": [0.64, 0.64, 5.2, 6.5, 7.5], "log10_prefactor": 12.4}, {"step": "SiH3OC(CH3)(CHC(CH3)(O))* → SiH3OC(CH3)(CHC(CH3)(O))(g)", "times": "3", "rev-vdW-DF2": [1.55, 1.55, 2.6, 5.4, 7.3], "r²SCAN+rVV10": [2.02, 2.02, -2.4, 1.2, 3.8], "optB88-vdW": [1.56, 1.56, 2.5, 5.3, 7.2], "RPBE": [-0.44, 0.0, 13.0, 13.1, 13.1], "log10_prefactor": 19.0}, {"step": "Ir* → Ir(s)", "reaction_energy_eV": {"rev-vdW-DF2": -1.83, "r²SCAN+rVV10": -1.93, "optB88-vdW": -1.73, "RPBE": -1.72}}]}, {"dose": "Si2H6", "sum": "3/2 Si2H6(g) + 9 C* → 9 CH* + 3 Si*", "steps": [{"step": "Si2H6(g) → SiH2* + SiH* + 3 H*", "times": "3/2", "note": "No minimum was found for Si2H6*, whose pieces stand for it.", "rev-vdW-DF2": [-5.42, 0.0, 5.0, 5.0, 4.9], "r²SCAN+rVV10": [-6.23, 0.0, 5.0, 5.0, 4.9], "optB88-vdW": [-5.13, 0.0, 5.0, 5.0, 4.9], "RPBE": [-4.15, 0.0, 5.0, 5.0, 4.9]}, {"step": "SiH2* → SiH* + H*", "times": "3/2", "note": "Its lowest proposed path had no saddle. Any further barrier is the height of a pose on that path over the lowest one.", "rev-vdW-DF2": [-0.92, 0.0, 13.0, 13.1, 13.1], "r²SCAN+rVV10": [-1.06, 0.0, 13.0, 13.1, 13.1], "optB88-vdW": [-0.84, 0.0, 13.0, 13.1, 13.1], "RPBE": [-0.83, 0.0, 13.0, 13.1, 13.1], "log10_prefactor": 13.1}, {"step": "SiH* → Si* + H*", "times": "3", "rev-vdW-DF2": [0.0, 0.69, 6.1, 7.3, 8.2], "r²SCAN+rVV10": [0.02, 0.75, 5.5, 6.8, 7.8], "optB88-vdW": [0.03, 0.71, 5.9, 7.1, 8.0], "RPBE": [0.11, 0.75, 5.4, 6.8, 7.7], "bonds_at_the_saddle": "Si–H 1.54 Å", "log10_prefactor": 13.4}, {"step": "C* + H* → CH*", "times": "9", "rev-vdW-DF2": [-0.47, 0.63, 6.5, 7.6, 8.4], "r²SCAN+rVV10": [-0.37, 0.68, 6.0, 7.2, 8.1], "optB88-vdW": [-0.5, 0.66, 6.2, 7.3, 8.2], "RPBE": [-0.54, 0.62, 6.6, 7.7, 8.5], "bonds_at_the_saddle": "C–H 1.53 Å", "log10_prefactor": 13.2}]}]}, "competing_reactions": {"fastest_steps_of_each_reactant_and_ligand": {"Ir(acac)3*": [{"step": "Ir(acac)3* → Ir(CH3C(O)CC(CH3)O)(acac)2* + H*", "values": "as above"}, {"step": "Ir(acac)3* → Ir(acac)3(g)", "rev-vdW-DF2": [2.22, 2.22, -1.2, 3.0, 5.9], "r²SCAN+rVV10": [3.06, 3.06, -10.1, -4.4, -0.3], "optB88-vdW": [2.22, 2.22, -1.2, 3.0, 5.9], "RPBE": [-1.53, 0.0, 13.0, 13.1, 13.1], "log10_prefactor": 22.5}, {"step": "Ir(acac)3* + H* → Ir(acac)2* + Hacac*", "note": "Its top isn't a converged saddle, but is held where a learned potential's was.", "rev-vdW-DF2": [-0.9, -0.5, 2.1, 3.9], "r²SCAN+rVV10": [-1.02, -0.5, 2.0, 3.8], "optB88-vdW": [-0.87, 1.56, -1.8, 1.0, 2.9], "RPBE": [-0.32, 2.11, -7.6, -3.8, -1.2], "log10_prefactor": 14.7}], "acac*": [{"step": "acac* → CH3C(O)CC(CH3)O* + H*", "rev-vdW-DF2": [-0.39, 0.5, 9.4, 10.2, 10.7], "r²SCAN+rVV10": [-0.48, 0.52, 9.2, 10.0, 10.5], "optB88-vdW": [-0.36, 0.51, 9.2, 10.0, 10.6], "RPBE": [-0.46, 0.32, 11.2, 11.7, 12.0], "bonds_at_the_saddle": "C–H 1.48 Å", "log10_prefactor": 14.5}, {"step": "acac* → CH3C(CH)O* + CH3CO*", "rev-vdW-DF2": [-0.71, 0.39, 9.1, 9.8, 10.3], "r²SCAN+rVV10": [-0.8, 0.41, 9.0, 9.7, 10.2], "optB88-vdW": [-0.7, 0.37, 9.3, 10.0, 10.4], "RPBE": [-0.94, 0.36, 9.5, 10.1, 10.6], "bonds_at_the_saddle": "C–C 2.10 Å", "log10_prefactor": 13.2}]}, "the_precursor_alone": {"about": "One dose and purge of the precursor on the clean face at 400 °C, in rev-vdW-DF2's simulation.", "gases_given_off_less_taken_up_per_nm2": {"H2(g)": 4.9, "CO(g)": 2.9, "Ir(acac)3(g)": -0.48}, "left_on_each_nm2": {"C*": 4.0, "CH*": 0.16}, "one_of_its_routes": "Ir(acac)3(g) → Ir(s) + 6 CO(g) + 21/2 H2(g) + 9 C*", "steps": [{"step": "Ir(acac)3(g) → Ir(acac)3*", "values": "as above"}, {"step": "Ir(acac)3* → Ir(CH3C(O)CC(CH3)O)(acac)2* + H*", "values": "as above"}, {"step": "Ir(CH3C(O)CC(CH3)O)(acac)2* → Ir(acac)2* + CH3C(O)CC(CH3)O*", "values": "as above"}, {"step": "Ir(acac)2* → Ir(CH3C(O)CC(CH3)O)(acac)* + H*", "rev-vdW-DF2": [-0.8, 0.57, 8.1, 8.8, 9.3], "r²SCAN+rVV10": [-0.83, 0.56, 8.3, 8.9, 9.4], "optB88-vdW": [-0.54, 0.87, 5.0, 6.2, 7.1], "RPBE": [-0.56, 1.08, 2.8, 4.4, 5.5], "bonds_at_the_saddle": "C–H 1.50 Å", "log10_prefactor": 13.9}, {"step": "Ir(CH3C(O)CC(CH3)O)(acac)* → Ir(acac)* + CH3C(O)CC(CH3)O*", "rev-vdW-DF2": [0.24, 0.96, 4.0, 5.8, 7.1], "r²SCAN+rVV10": [0.2, 0.96, 4.0, 5.8, 7.1], "optB88-vdW": [0.21, 0.89, 4.7, 6.5, 7.6], "RPBE": [-0.28, 0.7, 6.8, 8.2, 9.1], "bonds_at_the_saddle": "Ir–O 2.69 Å", "log10_prefactor": 14.3}, {"step": "Ir(acac)* → Ir(CH3C(O)CC(CH3)O)* + H*", "rev-vdW-DF2": [-0.18, 0.9, 5.1, 6.5, 7.6], "r²SCAN+rVV10": [-0.25, 0.91, 4.9, 6.4, 7.5], "optB88-vdW": [-0.1, 0.95, 4.4, 6.0, 7.2], "RPBE": [0.08, 1.09, 3.0, 4.9, 6.1], "bonds_at_the_saddle": "C–H 1.50 Å", "log10_prefactor": 14.4}, {"step": "Ir(CH3C(O)CC(CH3)O)* → Ir* + CH3C(O)CC(CH3)O*", "rev-vdW-DF2": [0.32, 0.93, 3.7, 5.5, 6.7], "r²SCAN+rVV10": [0.33, 0.97, 3.3, 5.1, 6.4], "optB88-vdW": [0.27, 0.83, 4.8, 6.3, 7.4], "RPBE": [0.18, 0.78, 5.3, 6.7, 7.8], "bonds_at_the_saddle": "Ir–O 2.68 Å", "log10_prefactor": 13.6}, {"step": "CH3C(O)CC(CH3)O* → CH3C(C)O* + CH3CO*", "times": "3", "rev-vdW-DF2": [-0.19, 0.73, 5.0, 6.3, 7.1], "r²SCAN+rVV10": [-0.17, 0.74, 4.9, 6.2, 7.1], "optB88-vdW": [-0.17, 0.83, 4.0, 5.4, 6.4], "RPBE": [-0.48, 0.88, 3.5, 5.0, 6.0], "bonds_at_the_saddle": "C–C 1.90 Å", "log10_prefactor": 12.7}, {"step": "CH3C(C)O* → CH3CO* + C*", "times": "3", "rev-vdW-DF2": [-0.16, 0.63, 5.1, 6.3, 7.0], "r²SCAN+rVV10": [-0.36, 0.52, 6.3, 7.2, 7.8], "optB88-vdW": [-0.11, 0.71, 4.3, 5.6, 6.5], "RPBE": [0.12, 0.95, 1.7, 3.4, 4.6], "bonds_at_the_saddle": "C–C 1.96 Å", "log10_prefactor": 11.8}, {"step": "CH3CO* → CH2CO* + H*", "times": "6", "rev-vdW-DF2": [0.23, 0.95, 3.2, 4.7, 5.8], "r²SCAN+rVV10": [0.11, 0.88, 3.9, 5.4, 6.4], "optB88-vdW": [0.33, 1.08, 1.8, 3.5, 4.8], "RPBE": [0.49, 1.19, 0.6, 2.6, 4.0], "bonds_at_the_saddle": "C–H 1.48 Å", "log10_prefactor": 13.1}, {"step": "CH2CO* → CHCO* + H*", "times": "6", "rev-vdW-DF2": [-0.23, 0.38, 10.8, 11.3, 11.7], "r²SCAN+rVV10": [-0.17, 0.45, 10.1, 10.7, 11.2], "optB88-vdW": [-0.22, 0.42, 10.3, 10.9, 11.4], "RPBE": [-0.35, 0.26, 12.1, 12.4, 12.6], "bonds_at_the_saddle": "C–H 1.43 Å", "log10_prefactor": 14.7}, {"step": "CHCO* → CO* + CH*", "times": "6", "rev-vdW-DF2": [-1.31, 0.41, 9.4, 10.1, 10.6], "r²SCAN+rVV10": [-1.49, 0.37, 9.9, 10.5, 10.9], "optB88-vdW": [-1.3, 0.44, 9.2, 9.9, 10.4], "RPBE": [-1.37, 0.39, 9.6, 10.3, 10.8], "bonds_at_the_saddle": "C–C 1.66 Å", "log10_prefactor": 13.7}, {"step": "CO* → CO(g)", "times": "6", "rev-vdW-DF2": [2.18, 2.18, -6.5, -2.7, 0.0], "r²SCAN+rVV10": [2.43, 2.43, -9.2, -4.8, -1.8], "optB88-vdW": [2.13, 2.13, -6.0, -2.3, 0.4], "RPBE": [1.8, 1.8, -2.5, 0.7, 2.9], "log10_prefactor": 16.5}, {"step": "CH* → C* + H*", "times": "6", "values": "as above"}, {"step": "2 H* → H2*", "times": "21/2", "rev-vdW-DF2": [0.96, 1.01, 4.0, 6.0, 7.3], "r²SCAN+rVV10": [1.18, 1.19, 2.2, 4.4, 6.0], "optB88-vdW": [0.88, 0.95, 4.7, 6.5, 7.8], "RPBE": [0.77, 0.93, 4.9, 6.7, 7.9], "bonds_at_the_saddle": "H–H 0.76 Å", "log10_prefactor": 14.9}, {"step": "H2* → H2(g)", "times": "21/2", "rev-vdW-DF2": [0.05, 0.05, 11.1, 11.0, 11.0], "r²SCAN+rVV10": [0.06, 0.06, 11.0, 10.9, 10.9], "optB88-vdW": [0.06, 0.06, 11.0, 10.9, 10.9], "RPBE": [-0.02, 0.0, 11.8, 11.6, 11.5], "log10_prefactor": 11.4}, {"step": "Ir* → Ir(s)", "values": "as above"}]}, "by_thermodynamics": {"about": "Each reactant's most favourable overall reaction by itself or with the film, whatever its rate, among the calculated solids and this network's gases, by rev-vdW-DF2's free energy at 300 °C.", "Ir(acac)3": {"reaction": "Ir(acac)3(g) → Ir(s) + 27/4 C(s) + 3 CO2(g) + 21/4 CH4(g)", "electronic energy, and free energy at 200, 300 and 400 °C with each gas at 1 bar, in eV": {"rev-vdW-DF2": [-4.68, -9.81, -10.78, -11.72], "r²SCAN+rVV10": [-4.52, -9.65, -10.61, -11.55], "optB88-vdW": [-4.56, -9.69, -10.65, -11.59], "RPBE": [-5.51, -10.64, -11.61, -12.55]}, "agreement": "The functionals agree on the sign at 300 °C, where they differ by up to 1.00 eV, or 9% of its mean size."}, "Si2H6": {"reaction": "6 Ir(s) + Si2H6(g) → 2 Ir3Si(s) + 3 H2(g)", "electronic energy, and free energy at 200, 300 and 400 °C with each gas at 1 bar, in eV": {"rev-vdW-DF2": [-3.38, -4.38, -4.56, -4.74], "r²SCAN+rVV10": [-3.64, -4.63, -4.82, -5.0], "optB88-vdW": [-3.03, -4.03, -4.21, -4.39], "RPBE": [-3.05, -4.04, -4.22, -4.41]}, "agreement": "The functionals agree on the sign at 300 °C, where they differ by up to 0.61 eV, or 14% of its mean size."}}, "decomposition_in_the_gas": {"method": "Single points in Gaussian bases in our DFT code, on PBE0-D3(BJ) structures, for the single steps that a search with the learned potential OrbMol-v2 found likeliest. Saddles have transition-state theory's rates, and bonds that break without one a ceiling, from rejoining at every collision. The rates are for 10 Pa of the vapour in 100 Pa of N2, and are forward ones alone, so less is lost where the products rejoin. Surfaces, chains and routes of several steps aren't counted, and can be far faster. Against 5 measured rates of silanes' and aluminium alkyls' eliminations at high pressure, the rates were off by a mean factor of 18.1 in ωB97M-V, 19.8 in PBE0-D3(BJ) and 86.0 in r²SCAN-D4. As free-energy barriers, in ωB97M-V, 8 differences between them of over 0.2 eV (0.68 on average) were 29% off, and 100% had the right sign. So ωB97M-V missed our pass mark (tenfold, with differences under 50% off and 85% right in sign). No transition metal's rate was checked, nor the slowing at low pressure. These rates aren't in the simulation.", "Ir(acac)3": {"fastest_at_400_°C": "Ir(acac)3 → Ir(acac)2 + acac", "log10 of a ceiling on the calculated channels' forward rate per second at 200, 300 and 400 °C": {"ωB97M-V": [-12.3, -6.2, -2.0], "PBE0-D3(BJ)": [-11.5, -5.6, -1.4], "r²SCAN-D4": [-12.6, -6.5, -2.2], "ωB97M(2)": [-14.3, -7.9, -3.4]}}, "Si2H6": {"fastest_at_400_°C": "Si2H6 → SiH4 + SiH2", "doubts": ["Some of these results are doubtful; see the notes after them."], "log10 of the calculated channels' forward rate per second at 200, 300 and 400 °C": {"ωB97M-V": [-7.6, -3.8, -1.2], "PBE0-D3(BJ)": [-9.8, -5.4, -2.5], "r²SCAN-D4": [-9.9, -5.5, -2.6], "ωB97M(2)": [-8.0, -4.1, -1.5], "CCSD(T)": [-8.0, -4.1, -1.5]}, "notes_on_the_results": {"doubts": ["This molecule is one of the check's. At 327 °C and high pressure, ωB97M-V's rate for single molecules is 25 times too fast."]}}}}, "simulated_growth": {"about": "Simulated every 25 °C. Growth is the metal's atoms a nm² in the last cycle, and counts from 0.15. It's unlimited, as in chemical vapour deposition, if it's over 30 or if a dose of the precursor by itself still deposits over a quarter as much after 200 to 1,900 s of it, on the shared steps, which lack any traps or routes that this cycle's add. That deposit may then still be changing, by tenfold or more. What one reactant deposits otherwise is named at about that share, and etching is a net loss of the metal. Such rates assume an endless supply of gas. Self-limited growth needn't be saturated, since the cycle may clear the residues that stop a reactant by itself. A window is where growth is self-limited, the metal's share of the deposit is within 9 at.% of the film's, the precursor doesn't go on depositing with its residues, and no foreign solid is named. One is named only if it's favoured at the end of every dose (in unlimited growth, of the precursor's), among the elements and the incomplete set of compounds, nearly all binary, that were calculated. The face also has to hold over one atom a nm² of each of its foreign elements, even if only in whole ligands, so a solid may be favoured within a window too. Of several, the one that gains most for each of its atoms is named, though another may be more stable. All four functionals put every checked deposition from a halide, a carbonyl or RuO4 too far uphill, by about half of its enthalpy's mean size, so a lack of growth, or etching, may be false even where they agree.", "doubt": "The precursor's carbon has no sink in the model's main runs, so any that stays shuts the face, and limits the growth by assumption. A lack of deposition by the precursor alone, or a window's upper end, is therefore no sign that it's stable. In the other limit, if its carbon can also become graphite with no barrier, which may be too easy, the precursor alone first goes on depositing at 225 °C in rev-vdW-DF2. Only bare C atoms and chains become graphite, so any other fragments can jam the face, and delay that by over 100 K.", "rev-vdW-DF2": {"outcomes": {"50 °C": "no growth of Ir, with solid Ir3Si5 favoured", "75 to 500 °C": "no growth of Ir, with solid SiC favoured", "525 to 650 °C": "no growth of Ir, with solid Ir3Si5 favoured"}, "°C": [100, 150, 200, 250, 300, 350, 400], "Ir in a cycle": [0, 0, 0, 0, 0, 0, 0], "Ir from the precursor alone, with no sink for its carbon": [0, 0, 0, 0, 0, 0, 0], "Ir from the precursor alone, if its residues can form solids, and its carbon graphite, with no barrier": [0, 0, 0.04, 0.46, 3.3, 21, 100], "C left in broken ligands by its first dose": [14, 13, 11, 7.3, 5.6, 4.8, 4.3], "at_400_°C_where_the_cycles_give_no_growth": {"left_on_each_nm2": {"Si*": 16, "C*": 4.3, "C2*": 0.092}, "most_limiting_step": "The face is still slowly filling with C, of which the doses remove less than they bring."}}, "r²SCAN+rVV10": {"outcomes": {"50 °C": "no growth of Ir, with solid Ir3Si4 favoured", "75 °C": "no growth of Ir, with solid Ir3Si5 favoured", "100 to 150 °C": "no growth of Ir, with solid SiC favoured", "175 °C": "no growth of Ir, with solid Ir3Si4 favoured", "200 to 650 °C": "no growth of Ir, with solid SiC favoured"}, "°C": [100, 150, 200, 250, 300, 350, 400], "Ir in a cycle": [0, 0, 0, 0, 0, 0, 0], "Ir from the precursor alone, with no sink for its carbon": [0, 0, 0, 0, 0, 0, 0], "Ir from the precursor alone, if its residues can form solids, and its carbon graphite, with no barrier": [0, 0, 0.011, 0.15, 1.3, 10, 66], "C left in broken ligands by its first dose": [14, 14, 11, 8.3, 7.1, 7.4, 6.6], "at_400_°C_where_the_cycles_give_no_growth": {"left_on_each_nm2": {"Si*": 17, "C*": 4.0, "C2*": 1.2, "CH*": 0.24}, "most_limiting_step": "None was found within a few cycles, but making C2H2* → C2H2(g) ten times faster both ways helps later. Over the last 20 of 200 more cycles the mean growth is 0.00051 with that haste, and 0.00022 without. No other step was followed so long."}}, "optB88-vdW": {"outcomes": {"50 °C": "no growth of Ir, with solid Ir4Si5 favoured", "75 °C": "no growth of Ir, with solid Ir3Si4 favoured", "100 to 650 °C": "no growth of Ir, with solid SiC favoured"}, "°C": [100, 150, 200, 250, 300, 350, 400], "Ir in a cycle": [0, 0, 0, 0, 0, 0, 0], "Ir from the precursor alone, with no sink for its carbon": [0, 0, 0, 0, 0, 0, 0], "Ir from the precursor alone, if its residues can form solids, and its carbon graphite, with no barrier": [0, 0, 0.055, 0.58, 4.2, 26, 120], "C left in broken ligands by its first dose": [14, 13, 12, 9.1, 7.1, 5.4, 4.2], "at_400_°C_where_the_cycles_give_no_growth": {"left_on_each_nm2": {"Si*": 17, "C*": 4.1, "C2*": 0.11}, "most_limiting_step": "None was found within a few cycles, but making C2H2* → C2H2(g) ten times faster both ways helps later. Over the last 20 of 200 more cycles the mean growth is 0.00011 with that haste, and 6.9e-05 without. No other step was followed so long."}}, "RPBE": {"outcomes": {"50 to 375 °C": "no growth of Ir, with solid Ir3Si4 favoured", "400 °C": "no growth of Ir, with solid Ir4Si5 favoured", "425 to 650 °C": "no growth of Ir, with solid Ir3Si4 favoured"}, "°C": [100, 150, 200, 250, 300, 350, 400], "Ir in a cycle": [0, 0, 0, 0, 0, 0, 0], "Ir from the precursor alone, with no sink for its carbon": [0, 0, 0, 0, 0, 0, 0], "Ir from the precursor alone, if its residues can form solids, and its carbon graphite, with no barrier": [0, 0, 0, 0, 0, 0, 0], "C left in broken ligands by its first dose": [0, 0, 0, 0, 0, 0, 0], "at_400_°C_where_the_cycles_give_no_growth": {"left_on_each_nm2": {"Si*": 16}}}, "rev-vdW-DF2, if every adsorbate crowds every other": {"50 to 75 °C": "no growth of Ir, with solid IrSi favoured", "100 to 200 °C": "no growth of Ir, with solid C favoured", "225 to 650 °C": "no growth of Ir, with solid IrSi favoured"}}, "one_simulated_cycle": {"about": "Cycle 100 of rev-vdW-DF2's simulation at 400 °C, on each nm². Only the largest amounts are given.", "doses": [{"dose": "Ir(acac)3", "gases_given_off_less_taken_up": {}, "left_after_its_purge": {"Si*": 16, "C*": 4.3, "C2*": 0.092}}, {"dose": "Si2H6", "gases_given_off_less_taken_up": {}, "left_after_its_purge": {"Si*": 16, "C*": 4.3, "C2*": 0.092}}]}, "simulated_window_up_to_400_°C": {"rev-vdW-DF2": "none", "r²SCAN+rVV10": "none", "optB88-vdW": "none", "RPBE": "none", "agreement": "No functional has one.", "rev-vdW-DF2, if every adsorbate crowds every other": "none"}}